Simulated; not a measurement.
{"series": "GaN with 4 Ca on cation sites and 4 Ti on cation sites, in a cell of 48 formula units, as a film", "what_changes": "the strain", "about": "These values are gathered from the members' own records, and the series may have further members that aren't given here. A pair of members is compared in the methods that have both. The methods disagree on it if two put it in opposite orders, each by more than any stated margin, and it's otherwise too close to tell if one is within that margin. Signs are counted likewise. A percentage is null where the mean size is within the margin. Agreement between methods doesn't show that they're right.", "quantities": [{"quantity": "the wurtzite phase's gap, in eV", "methods_and_checks": ["DFT, from structures that the learned potential PET-MAD proposed. Each semilocal functional has its own relaxations, and any other method is a single point on those of r²SCAN+rVV10. A film is a bulk cell, strained from its own composition's stress-free wurtzite phase. The gap counts a defect's level. The nearest checks against measurements follow. The HSE06 gap, against AlScN, AlBN, AlYN and ZnMgO films: 12% off on 13 values (mark 10%); the changes are 39% off; 7 of 8 go the right way. This missed our marks."], "members": [{"member": "-2%", "r²SCAN+rVV10": 2.01, "r²SCAN": 2.01, "PBEsol": 1.72, "LDA": 1.69, "HSE06": 2.94}, {"member": "0%", "r²SCAN+rVV10": 2.03, "r²SCAN": 2.04, "PBEsol": 1.72, "LDA": 1.72, "HSE06": 2.98}, {"member": "2%", "r²SCAN+rVV10": 2.02, "r²SCAN": 2.02, "PBEsol": 1.62, "LDA": 1.72, "HSE06": 2.92}], "agreement": {"margin": 0.03, "all methods": {"on_each_member's_sign": {"agree": 3, "disagree": 0}, "on_each_pair's_order": {"agree": 0, "disagree": 0, "too_close_to_tell": 3}}, "r²SCAN against r²SCAN+rVV10": {"on_each_member's_sign": {"agree": 3, "disagree": 0}, "on_each_pair's_order": {"agree": 0, "disagree": 0, "too_close_to_tell": 3}, "mean_difference": 0.00333, "mean_absolute_difference_as_percent_of_the_mean_size": 0.2, "mean_absolute_difference_in_changes_between_members_as_percent_of_their_mean_size": null}, "PBEsol against r²SCAN+rVV10": {"on_each_member's_sign": {"agree": 3, "disagree": 0}, "on_each_pair's_order": {"agree": 0, "disagree": 0, "too_close_to_tell": 3}, "mean_difference": -0.333, "mean_absolute_difference_as_percent_of_the_mean_size": 16.5, "mean_absolute_difference_in_changes_between_members_as_percent_of_their_mean_size": null}, "LDA against r²SCAN+rVV10": {"on_each_member's_sign": {"agree": 3, "disagree": 0}, "on_each_pair's_order": {"agree": 0, "disagree": 0, "too_close_to_tell": 3}, "mean_difference": -0.31, "mean_absolute_difference_as_percent_of_the_mean_size": 15.3, "mean_absolute_difference_in_changes_between_members_as_percent_of_their_mean_size": null}, "HSE06 against r²SCAN+rVV10": {"on_each_member's_sign": {"agree": 3, "disagree": 0}, "on_each_pair's_order": {"agree": 0, "disagree": 0, "too_close_to_tell": 3}, "mean_difference": 0.927, "mean_absolute_difference_as_percent_of_the_mean_size": 45.9, "mean_absolute_difference_in_changes_between_members_as_percent_of_their_mean_size": null}}}, {"quantity": "the barrier to uniform reversal by the layered hexagonal structure, in meV per formula unit", "methods_and_checks": ["DFT, from structures that the learned potential PET-MAD proposed. Each semilocal functional has its own relaxations, and any other method is a single point on those of r²SCAN+rVV10. A film is a bulk cell, strained from its own composition's stress-free wurtzite phase. A barrier is its top over the starting state, so it leaves out the larger climb from any lower structure on the way. Barriers have no measured values. The nearest checks against measurements follow, for r²SCAN+rVV10. The steepest slope of a uniform reversal's energy against its polarisation, in stress-free cells, against alloy films' coercive fields: 4.0 times as large on 9 values (mark 50%). This missed our marks. In clamped AlScN it's 6 times. Films switch by nuclei and moving walls. That slope's relative changes, against those of coercive fields: the changes are 39% off; 12 of 14 go the right way. This met our marks."], "members": [{"member": "-2%", "r²SCAN+rVV10": 567.9, "r²SCAN": 555.3, "PBEsol": 534.0, "LDA": 560.9, "HSE06": 567.5}, {"member": "0%", "r²SCAN+rVV10": 457.4, "r²SCAN": 455.7, "PBEsol": 429.7, "LDA": 447.1, "HSE06": 465.2}, {"member": "2%", "r²SCAN+rVV10": 358.7, "r²SCAN": 363.5, "PBEsol": 334.8, "LDA": 345.5, "HSE06": 371.5}], "agreement": {"margin": 2.0, "all methods": {"on_each_member's_sign": {"agree": 3, "disagree": 0}, "on_each_pair's_order": {"agree": 3, "disagree": 0}}, "r²SCAN against r²SCAN+rVV10": {"on_each_member's_sign": {"agree": 3, "disagree": 0}, "on_each_pair's_order": {"agree": 3, "disagree": 0}, "mean_difference": -3.17, "mean_absolute_difference_as_percent_of_the_mean_size": 1.4, "mean_absolute_difference_in_changes_between_members_as_percent_of_their_mean_size": 8.3}, "PBEsol against r²SCAN+rVV10": {"on_each_member's_sign": {"agree": 3, "disagree": 0}, "on_each_pair's_order": {"agree": 3, "disagree": 0}, "mean_difference": -28.5, "mean_absolute_difference_as_percent_of_the_mean_size": 6.2, "mean_absolute_difference_in_changes_between_members_as_percent_of_their_mean_size": 4.8}, "LDA against r²SCAN+rVV10": {"on_each_member's_sign": {"agree": 3, "disagree": 0}, "on_each_pair's_order": {"agree": 3, "disagree": 0}, "mean_difference": -10.2, "mean_absolute_difference_as_percent_of_the_mean_size": 2.2, "mean_absolute_difference_in_changes_between_members_as_percent_of_their_mean_size": 3.0}, "HSE06 against r²SCAN+rVV10": {"on_each_member's_sign": {"agree": 3, "disagree": 0}, "on_each_pair's_order": {"agree": 3, "disagree": 0}, "mean_difference": 6.73, "mean_absolute_difference_as_percent_of_the_mean_size": 1.5, "mean_absolute_difference_in_changes_between_members_as_percent_of_their_mean_size": 6.3}}}, {"quantity": "the barrier on the lowest free path found, in meV per formula unit", "methods_and_checks": ["DFT, from structures that the learned potential PET-MAD proposed. Each semilocal functional has its own relaxations, and any other method is a single point on those of r²SCAN+rVV10. A film is a bulk cell, strained from its own composition's stress-free wurtzite phase. A barrier is its top over the starting state, so it leaves out the larger climb from any lower structure on the way. On a free path the rows of atoms needn't reverse in step, so its barrier depends on the cell's size. The main method is r²SCAN+rVV10. The other methods have only the saddle that is highest in the main one. Barriers have no measured values. The nearest checks against measurements follow, for r²SCAN+rVV10. The steepest slope of a uniform reversal's energy against its polarisation, in stress-free cells, against alloy films' coercive fields: 4.0 times as large on 9 values (mark 50%). This missed our marks. In clamped AlScN it's 6 times. Films switch by nuclei and moving walls. That slope's relative changes, against those of coercive fields: the changes are 39% off; 12 of 14 go the right way. This met our marks."], "members": [{"member": "-2%", "r²SCAN+rVV10": 102.3, "r²SCAN": 97.0, "PBEsol": 95.0, "LDA": 101.4, "HSE06": 94.9}, {"member": "0%", "r²SCAN+rVV10": 93.9, "r²SCAN": 88.9, "PBEsol": 87.1, "LDA": 93.1, "HSE06": 87.6}, {"member": "2%", "r²SCAN+rVV10": 84.0, "r²SCAN": 79.0, "PBEsol": 77.4, "LDA": 83.2, "HSE06": 76.3}], "agreement": {"margin": 2.0, "all methods": {"on_each_member's_sign": {"agree": 3, "disagree": 0}, "on_each_pair's_order": {"agree": 3, "disagree": 0}}, "r²SCAN against r²SCAN+rVV10": {"on_each_member's_sign": {"agree": 3, "disagree": 0}, "on_each_pair's_order": {"agree": 3, "disagree": 0}, "mean_difference": -5.1, "mean_absolute_difference_as_percent_of_the_mean_size": 5.5, "mean_absolute_difference_in_changes_between_members_as_percent_of_their_mean_size": 1.6}, "PBEsol against r²SCAN+rVV10": {"on_each_member's_sign": {"agree": 3, "disagree": 0}, "on_each_pair's_order": {"agree": 3, "disagree": 0}, "mean_difference": -6.9, "mean_absolute_difference_as_percent_of_the_mean_size": 7.4, "mean_absolute_difference_in_changes_between_members_as_percent_of_their_mean_size": 3.8}, "LDA against r²SCAN+rVV10": {"on_each_member's_sign": {"agree": 3, "disagree": 0}, "on_each_pair's_order": {"agree": 3, "disagree": 0}, "mean_difference": -0.833, "mean_absolute_difference_as_percent_of_the_mean_size": 0.9, "mean_absolute_difference_in_changes_between_members_as_percent_of_their_mean_size": 0.5}, "HSE06 against r²SCAN+rVV10": {"on_each_member's_sign": {"agree": 3, "disagree": 0}, "on_each_pair's_order": {"agree": 3, "disagree": 0}, "mean_difference": -7.13, "mean_absolute_difference_as_percent_of_the_mean_size": 7.6, "mean_absolute_difference_in_changes_between_members_as_percent_of_their_mean_size": 7.7}}}, {"quantity": "the polarisation that reverses by the layered hexagonal structure, in μC/cm²", "methods_and_checks": ["DFT, from structures that the learned potential PET-MAD proposed. Each semilocal functional has its own relaxations, and any other method is a single point on those of r²SCAN+rVV10. A film is a bulk cell, strained from its own composition's stress-free wurtzite phase. The nearest checks against measurements follow, for r²SCAN+rVV10. The polarisation, against the remanent one of AlScN, AlBN, AlYN, AlGdN, GaScN and ZnMgO films: 7% off on 15 values (mark 10%); the changes are 37% off; 6 of 6 go the right way. This met our marks."], "members": [{"member": "-2%", "r²SCAN+rVV10": 136.1, "r²SCAN": 135.4, "PBEsol": 135.8, "LDA": 138.6}, {"member": "0%", "r²SCAN+rVV10": 127.7, "r²SCAN": 127.2, "PBEsol": 127.4, "LDA": 129.9}, {"member": "2%", "r²SCAN+rVV10": 119.8, "r²SCAN": 119.7, "PBEsol": 119.6, "LDA": 121.7}], "agreement": {"margin": 0.3, "all methods": {"on_each_member's_sign": {"agree": 3, "disagree": 0}, "on_each_pair's_order": {"agree": 3, "disagree": 0}}, "r²SCAN against r²SCAN+rVV10": {"on_each_member's_sign": {"agree": 3, "disagree": 0}, "on_each_pair's_order": {"agree": 3, "disagree": 0}, "mean_difference": -0.433, "mean_absolute_difference_as_percent_of_the_mean_size": 0.3, "mean_absolute_difference_in_changes_between_members_as_percent_of_their_mean_size": 3.7}, "PBEsol against r²SCAN+rVV10": {"on_each_member's_sign": {"agree": 3, "disagree": 0}, "on_each_pair's_order": {"agree": 3, "disagree": 0}, "mean_difference": -0.267, "mean_absolute_difference_as_percent_of_the_mean_size": 0.2, "mean_absolute_difference_in_changes_between_members_as_percent_of_their_mean_size": 0.6}, "LDA against r²SCAN+rVV10": {"on_each_member's_sign": {"agree": 3, "disagree": 0}, "on_each_pair's_order": {"agree": 3, "disagree": 0}, "mean_difference": 2.2, "mean_absolute_difference_as_percent_of_the_mean_size": 1.7, "mean_absolute_difference_in_changes_between_members_as_percent_of_their_mean_size": 3.7}}}]}